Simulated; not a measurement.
{"formula": "SrRh2P2", "space_group": "P3_221", "property": "elastic stiffness", "method": {"name": "r²SCAN, from the stresses under strains of about 1% with the atoms relaxed, at 0 K", "program": "our DFT code", "known_error": "In our tests of r²SCAN on semiconductors and insulators without moments, the bulk modulus was typically 6% from the measured one (167 crystals), and the shear modulus 4%, mostly too high (57). The strained cells have tetrahedra with Blöchl's correction."}, "notes": ["The constants are the independent ones, in Voigt's notation, with x along a and y in the plane of a and b.", "The first three moduli are a polycrystal's, as Hill's means of Reuss's and Voigt's bounds, and they give the sound speeds and the Debye temperature. The hydrostatic bulk modulus is a single crystal's, in the limit of zero pressure. The minimum conductivity is Cahill's estimate of what vibrations alone would carry in the same solid fully disordered, at high temperature, and isn't the crystal's.", "An elastically stable crystal can still have unstable vibrations."], "caution": "The crystal's structure or ground state is in some doubt; see the notes after the results.", "structure": {"cell": {"a": 6.732, "c": 7.057}, "sites": [["Sr", "3a", 0.4005, 0, "2/3"], ["Rh", "3a", 0.8722, 0, "2/3"], ["Rh", "3b", 0.4838, 0, "1/6"], ["P", "6c", 0.1195, 0.7817, 0.0415]], "relaxed_in": "r²SCAN", "starting_structure": "a calculated one from the Open Quantum Materials Database"}, "values": {"bulk_modulus_GPa": 124, "shear_modulus_GPa": 55.0, "young_modulus_GPa": 144, "poisson_ratio": 0.31, "elastically_stable": true, "elastic_constants_GPa": {"C11": 184, "C12": 99.4, "C13": 83.1, "C33": 215, "C44": 68.1, "C14": 7.0}, "density_g_per_cm3": 6.39, "hydrostatic_bulk_modulus_GPa": 124, "bulk_modulus_bounds_GPa": [124, 124], "shear_modulus_bounds_GPa": [53.3, 56.8], "universal_anisotropy_index": 0.34, "bulk_over_shear_modulus": 2.25, "young_moduli_along_x_y_z_GPa": [120, 120, 167], "linear_compressibilities_along_x_y_z_per_TPa": [2.8, 2.8, 2.48], "longitudinal_sound_speed_km_per_s": 5.55, "transverse_sound_speed_km_per_s": 2.93, "mean_sound_speed_km_per_s": 3.28, "debye_temperature_K": 370, "minimum_lattice_thermal_conductivity_W_per_m_K": 0.91}, "ground_state": {"method": "r²SCAN", "program": "our DFT code", "energy_above_hull_meV_per_atom": 0, "magnetic_order": "none"}, "notes_on_the_results": {"notes": ["The remaining notes are on the crystal's structure and ground state.", "An estimate puts this formula's other structure higher. It rests on a stored DFT result in ABINIT's r²SCAN, shifted by a fit to the scale of our DFT code's r²SCAN. Only the shift depends on a structure that a learned potential relaxed.", "In r²SCAN, a gap as narrow as this crystal's is often half the real one, or less."]}, "run_times": {"this_property": ["Our DFT code, r²SCAN relaxation in a fixed cell for the elastic constants, 4 runs (15 atoms, 10×10×10 k-mesh, 4 steps): 2.2 to 2.7 min each on 16 vCPUs (Intel Xeon), summing to 9.8 min."]}}